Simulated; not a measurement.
{"formula": "Li6FeO4", "space_group": "P4_2/nmc", "property": "band gap", "method": {"name": "HSE06, without phonons or spin–orbit coupling", "program": "dft", "known_error": "In our tests on 44 magnetic insulators of 3d metals, HSE06 missed the measured gap, mostly an edge of absorption, by 0.7 eV on average, and was usually too wide."}, "notes": ["The least direct gap is taken within one spin.", "Excitations within a partly filled d shell can absorb light far below this gap.", "The remaining notes are on the crystal's structure and ground state.", "r²SCAN+U can choose the wrong magnetic order, or give one to a crystal that really has none."], "caution": "The crystal's structure or ground state is in some doubt; see the notes after the results.", "values": {"band_gap_eV": 2.92, "gap_type": "between opposite spins", "valence_top_at": "Γ", "conduction_bottom_at": "Γ", "least_direct_gap_eV": 3.25, "least_direct_gap_at": "Γ", "sizes_of_the_largest_moments_within_atomic_spheres_μB": {"Fe": 3.29}}, "structure": {"origin_choice": 2, "cell": {"a": 6.584, "c": 4.585}, "sites": [["Li", "4d", 0.25, 0.25, 0.2003], ["Li", "8f", 0.5353, 0.4647, 0.25], ["Fe", "2a", 0.75, 0.25, 0.75], ["O", "8g", 0.25, 0.0173, 0.4605]], "relaxed_in": "r²SCAN+U (U = 2.5 eV on Fe)", "starting_structure": "a calculated one from the Materials Project"}, "ground_state": {"method": "r²SCAN+U", "program": "dft", "energy_above_hull_meV_per_atom": 37, "band_gap_eV": 2.3, "magnetic_order": "ferromagnetic", "kind_of_order_is_decided_in_this_method": false}, "notes_on_the_results": {"notes": ["The valence top is in the minority spin, and the conduction bottom in the other.", "The remaining notes are on the crystal's structure and ground state.", "The lowest calculated mixture of competing phases rests on the fitted energy of Fe, with which that metal's compounds are usually off by 0.1 eV for each of its atoms, and seldom by over 0.3. Alloys and other metal-rich compounds of Fe are left out in r²SCAN+U, and one of them might lower the mixture.", "The magnetic order is undecided, since the lowest states are too close to rank with confidence.", "The gap depends on the order: in r²SCAN+U and on the same k-points, another state, with opposed spins and no net moment, has a gap that is 0.26 eV wider."]}, "run_times": {"this_property": ["HSE06 single point with band energies (22 atoms, 54 k-points, bands at 5 k-points, spin-polarised): 85 s on 16 vCPUs (Intel Xeon)."]}}